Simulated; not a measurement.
{"formula": "BaSiN2", "space_group": "Cmce", "property": "elastic stiffness", "method": {"name": "r²SCAN, from the stresses under strains of about 1% with the atoms relaxed, at 0 K", "program": "dft", "known_error": "In our tests of r²SCAN on semiconductors and insulators without moments, the bulk modulus was typically 6% from the measured one (167 crystals), and the shear modulus 4%, mostly too high (57)."}, "notes": ["The constants are the independent ones, in Voigt's notation, with x along a and y in the plane of a and b.", "The first three moduli are a polycrystal's, as Hill's means of Reuss's and Voigt's bounds, and they give the sound speeds and the Debye temperature. The hydrostatic bulk modulus is a single crystal's, in the limit of zero pressure. The minimum conductivity is Cahill's estimate of what vibrations alone would carry in the same solid fully disordered, at high temperature, and isn't the crystal's.", "An elastically stable crystal can still have unstable vibrations.", "The remaining notes are on the crystal's structure and ground state.", "The gap in r²SCAN is typically 20 to 30% too narrow, by our tests."], "caution": "Some of these results are doubtful; see the notes after them.", "values": {"bulk_modulus_GPa": 103, "shear_modulus_GPa": 40.6, "young_modulus_GPa": 108, "poisson_ratio": 0.33, "elastically_stable": true, "elastic_constants_GPa": {"C11": 295, "C12": 49.9, "C13": 41.3, "C22": 133, "C23": 68.8, "C33": 212, "C44": 27.6, "C55": 28.8, "C66": 21.5}, "density_g_per_cm3": 5.27, "hydrostatic_bulk_modulus_GPa": 99.2, "bulk_modulus_bounds_GPa": [99.2, 107], "shear_modulus_bounds_GPa": [33.7, 47.6], "universal_anisotropy_index": 2.1, "bulk_over_shear_modulus": 2.53, "young_moduli_along_x_y_z_GPa": [275, 106, 175], "linear_compressibilities_along_x_y_z_per_TPa": [2.12, 5.42, 2.55], "longitudinal_sound_speed_km_per_s": 5.46, "transverse_sound_speed_km_per_s": 2.78, "mean_sound_speed_km_per_s": 3.11, "debye_temperature_K": 374, "minimum_lattice_thermal_conductivity_W_per_m_K": 1.0}, "structure": {"cell": {"a": 5.612, "b": 11.444, "c": 7.595}, "sites": [["Ba", "8f", 0, 0.1638, 0.0638], ["Si", "8f", 0, 0.0487, 0.6402], ["N", "8e", 0.25, 0.4044, 0.25], ["N", "8f", 0, 0.1012, 0.4201]], "relaxed_in": "r²SCAN", "starting_structure": "a measured one from the Crystallography Open Database"}, "ground_state": {"method": "r²SCAN", "program": "dft", "energy_above_hull_meV_per_atom": 0, "magnetic_order": "none"}, "notes_on_the_results": {"notes": ["The crystal is so anisotropic that its polycrystal's shear modulus, and what follows from that, is only a rough guide."]}, "run_times": {"this_property": ["r²SCAN relaxation in a fixed cell for the elastic constants, 7 runs (16 atoms, 72 k-points): from 10 s (1 step) to 36 s (6 steps) on 16 vCPUs, summing to 2.4 min."]}}